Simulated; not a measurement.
{"formula": "Sc11Ir4In9", "space_group": "Cmmm", "property": "relaxed structure and formation energy", "method": {"name": "r²SCAN", "program": "dft", "known_error": "On alloys and other crystals with few anions or none in our tests, it missed measured formation enthalpies by 0.05 eV per atom and volumes by 1.5% on average. Its competing phases and elements may have used any of our builds. Put on one zero, their energies agreed within 0.13 meV per atom in nine of ten, but about one magnetic run in fifty ended in another state."}, "notes": ["A learned potential took the relaxation's first steps, and DFT finished it. No distortion of lower symmetry was looked for, except any that an order of spins or orbitals brings, so the crystal may be unstable against one.", "The values with spin–orbit coupling rest on a further run, with no atom moved and the spins started along c. All the others leave it out.", "The hull is built from a list of measured and predicted phases of these elements, in the same method. Most of those were relaxed by a learned potential and then loosely by DFT, which in a few left the potential's cell as it was.", "In our tests the cohesive energies of 22 transition metals missed by 0.4 eV per atom on average, and a compound carries its elements' errors in proportion.", "The states at the Fermi level are averaged over about 0.1 eV.", "A label such as Sc1 counts that element's sites, in the structure's order.", "The formation energy is relative to hcp Sc (ferromagnetic in r²SCAN, unlike the real metal; the moments lower that metal by about 40 meV per Sc atom), fcc Ir and tetragonal In.", "Our list of phases has no other structure of this formula, so none was compared."], "caution": "Some of these results are doubtful; see the notes after them.", "values": {"formation_energy_eV_per_atom": -0.759, "energy_above_hull_meV_per_atom": 2, "cohesive_energy_eV_per_atom": 4.69, "band_gap_eV": 0.0, "states_at_fermi_level_per_eV_per_atom": 0.45, "unenhanced_sommerfeld_coefficient_mJ_per_K2_per_mol_of_atoms": 1.07, "density_g_per_cm3": 7.68, "volume_Å3_per_atom": 20.69, "magnetic_order": "ferromagnetic", "kind_of_order_is_decided_in_this_method": false, "net_moment_μB_per_formula_unit": 0.72, "formation_energy_with_spin_orbit_eV_per_atom": -0.756, "band_gap_with_spin_orbit_eV": 0.0, "states_at_fermi_level_with_spin_orbit_per_eV_per_atom": 0.45, "dimensions_of_bonding": 3, "is_polar": false, "nearest_neighbours_Å": {"Sc–Ir": 2.63, "Ir–In": 2.92, "Sc–In": 3.02}, "neighbours": {"Sc1": "8 In at 3.05 Å and 4 Sc (2 at 3.31 and 2 at 3.34 Å) [cuboctahedron]", "Sc2 and Sc4": "4 Ir at 2.78 Å, 6 In at 3.13 to 3.27 Å and 2 Sc at 3.31 Å", "Sc3": "8 In (4 at 3.13 and 4 at 3.21 Å) and 5 Sc (2 at 3.31, 1 at 3.34 and 2 at 3.47 Å)", "Sc5": "2 Ir at 2.63 Å (78° apart), 6 In (2 at 3.02, 2 at 3.06 and 2 at 3.21 Å) and 4 Sc (2 at 3.31, 1 at 3.36 and 1 at 3.47 Å)", "Ir": "6 Sc (2 at 2.63 and 4 at 2.78 Å) and 3 In (1 at 2.92, 1 at 2.96 and 1 at 3.08 Å)", "In1": "4 Ir at 3.08 Å, 8 Sc (4 at 3.13 and 4 at 3.14 Å) and 2 In at 3.31 Å", "In2 and In3": "1 Ir at 2.92 to 2.96 Å, 3 In at 2.98 to 3.31 Å and 8 Sc at 3.02 to 3.27 Å [anticuboctahedron]"}, "shortest_distances_of_other_pairs_Å": {"Ir–Ir": 3.31}, "lowest_mixture_of_other_formulas": [{"formula": "Sc5Ir2In4", "space_group": "Pbam", "share_of_atoms": 0.917, "formation_energy_eV_per_atom": -0.779, "structure_is_by_analogy": true}, {"formula": "ScIn", "space_group": "P4/mmm", "share_of_atoms": 0.083, "formation_energy_eV_per_atom": -0.556, "structure_is_from": "the Materials Project"}], "energy_above_that_mixture_meV_per_atom": 2}, "structure": {"cell": {"a": 14.153, "b": 21.196, "c": 3.31}, "sites": [["Sc", "2a", 0, 0, 0], ["Sc", "4g", 0.3122, 0, 0], ["Sc", "4i", 0, 0.1577, 0], ["Sc", "4i", 0, 0.3742, 0], ["Sc", "8p", 0.2441, 0.1708, 0], ["Ir", "8q", 0.1536, 0.3974, 0.5], ["In", "2c", 0.5, 0, 0.5], ["In", "8q", 0.1054, 0.2615, 0.5], ["In", "8q", 0.1454, 0.0717, 0.5]], "relaxed_in": "r²SCAN", "before_relaxation": {"source": "a calculated one from the Alexandria database", "space_group": "Cmmm", "cell": {"a": 14.038, "b": 20.951, "c": 3.438}, "sites": [["Sc", "2a", 0, 0, 0], ["Sc", "4g", 0.3115, 0, 0], ["Sc", "4i", 0, 0.1591, 0], ["Sc", "4i", 0, 0.3734, 0], ["Sc", "8p", 0.2471, 0.1694, 0], ["Ir", "8q", 0.1521, 0.3982, 0.5], ["In", "2c", 0.5, 0, 0.5], ["In", "8q", 0.1071, 0.2599, 0.5], ["In", "8q", 0.1435, 0.0727, 0.5]]}}, "notes_on_the_results": {"notes": ["The relaxed crystal is itself among the listed phases, one from Alexandria.", "The magnetic order is undecided, since the lowest states are too close to rank with confidence. DFT often gives a metal weak moments that the real one lacks, so this one's may not be real."]}, "run_times": {"relaxation_and_ground_state": ["The learned potential PET-MAD, first guess at the structure, which DFT may not use (24 atoms): 11 s on 4 vCPUs (Intel Xeon).", "r²SCAN single point, 2 runs (24 atoms): 38 s (72 k-points, light settings) and 80 s (24 k-points, spin-polarised) on 4 vCPUs (Intel Xeon).", "r²SCAN single point, 21 runs (spin-polarised): from 24 s (24 atoms, 96 k-points, light settings) to 3.9 min (96 atoms, 24 k-points, light settings) on 16 vCPUs, summing to 32 min.", "r²SCAN relaxation, 3 runs (spin-polarised, 4 steps): from 64 s (24 atoms, 192 k-points) to 4.2 min (48 atoms, 96 k-points) on 16 vCPUs, summing to 6.8 min.", "r²SCAN single point with band energies (24 atoms, 192 k-points, bands at 104 k-points, spin-polarised): 2.3 min on 16 vCPUs (Intel Xeon).", "r²SCAN single point with density of states (24 atoms, 48 k-points, 384-point k-mesh for the density of states, spin-polarised): 99 s on 16 vCPUs (Intel Xeon).", "r²SCAN+SOC single point with density of states (24 atoms, 48 k-points, 384-point k-mesh for the density of states): 7.0 min on 16 vCPUs (Intel Xeon).", "Together these used 13 vCPU-hours."]}}